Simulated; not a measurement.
{"formula": "C30H30Dy2N2O16", "space_group": "P-1", "property": "band gap under pressure", "method": {"name": "r²SCAN+rVV10, from cells of slightly less and more volume with the shape and atoms relaxed, at 0 K", "program": "our DFT code", "known_error": "In our tests of r²SCAN on nine mostly stiff crystals without moments, the gap's dE/d ln V was on average 1.0 eV from the measured one and its dE/dP 7 meV per GPa, though a soft crystal's error per GPa can be many times that; none of those tests used our PAW files with 4f in the core."}, "notes": ["With 4f held in the core, the band edges are those of the other electrons, and the real crystal may have a 4f level between them.", "The remaining notes are on the crystal's structure and ground state.", "Dy is calculated as trivalent, with its 4f electrons held in the core, so their moment and levels are left out. Its PAW file is pslibrary's, regenerated with an added f projector that was set by agreement with VASP.", "The gap in r²SCAN+rVV10 is usually too narrow, but the 4f levels that are left out, above all Pr's and Tb's, can really lie inside a wide gap, and make the real one narrower still."], "caution": "The crystal's structure or ground state is in some doubt; see the notes after the results.", "structure": {"cell": {"a": 8.576, "b": 10.177, "c": 10.609, "alpha": 62.79, "beta": 70.95, "gamma": 81.84}, "sites": [["N", "2i", 0.1363, 0.2319, 0.2822], ["H", "2i", -0.0108, 0.8718, 0.4887], ["H", "2i", 0.0619, 0.6953, 0.5884], ["H", "2i", 0.0469, 0.3204, 0.8956], ["H", "2i", 0.0703, 0.1435, 0.1633], ["H", "2i", 0.104, 0.8497, 0.6101], ["H", "2i", 0.0784, 0.4093, 0.6112], ["H", "2i", 0.1376, 0.1514, 0.7324], ["H", "2i", 0.1943, 0.0261, 0.2768], ["H", "2i", 0.2391, 0.6355, 0.9697], ["H", "2i", 0.2315, 0.4137, 0.6631], ["H", "2i", 0.2916, 0.9533, 0.891], ["H", "2i", 0.2837, 0.1818, 0.1093], ["H", "2i", 0.3512, 0.3521, 0.1563], ["H", "2i", 0.4649, 0.7436, 0.6999], ["H", "2i", 0.5222, 0.9503, 0.7443], ["Dy", "2i", 0.3684, 0.564, 0.3437], ["C", "2i", 0.0139, 0.7981, 0.5938], ["C", "2i", 0.024, 0.3997, 0.9407], ["C", "2i", 0.078, 0.0848, 0.8494], ["C", "2i", 0.0866, 0.8891, 0.0874], ["C", "2i", 0.1339, 0.5777, 0.9824], ["C", "2i", 0.1578, 0.4764, 0.9233], ["C", "2i", 0.1638, 0.9748, 0.937], ["C", "2i", 0.1797, 0.7668, 0.1774], ["C", "2i", 0.173, 0.1404, 0.2038], ["C", "2i", 0.2419, 0.3326, 0.2525], ["C", "2i", 0.3267, 0.4474, 0.8441], ["C", "2i", 0.4386, 0.7635, 0.444], ["C", "2i", 0.4821, 0.8558, 0.6127], ["C", "2i", 0.4711, 0.8846, 0.4742], ["C", "2i", 0.512, 0.9707, 0.6378], ["O", "2i", 0.1091, 0.6866, 0.314], ["O", "2i", 0.1829, 0.4604, 0.5804], ["O", "2i", 0.2195, 0.4019, 0.3281], ["O", "2i", 0.3272, 0.7437, 0.1167], ["O", "2i", 0.3465, 0.3633, 0.7805], ["O", "2i", 0.3721, 0.7956, 0.3443], ["O", "2i", 0.449, 0.5072, 0.8388], ["O", "2i", 0.4767, 0.6306, 0.5182]], "relaxed_in": "r²SCAN+rVV10", "starting_structure": "a measured one from the Crystallography Open Database"}, "values": {"gap_slope_with_pressure_meV_per_GPa": -108, "gap_slope_with_log_volume_eV": 2.01, "least_direct_gap_slope_with_log_volume_eV": 1.75, "hydrostatic_bulk_modulus_GPa": 18.6}, "ground_state": {"method": "r²SCAN+rVV10", "program": "our DFT code", "energy_above_hull_meV_per_atom": 147, "band_gap_eV": 3.49, "magnetic_order_without_4f_moments": "none"}, "notes_on_the_results": {"notes": ["With 2% less and more volume (steps of 0.02 in ln V), and the shape and atoms relaxed, the pressure changes by +0.39 and −0.35 GPa, which is a bulk modulus of 18.6 GPa. Each 1% of volume changes a by −0.06%, b by 0.04% and c by 0.64%, and the angles too.", "The r²SCAN+rVV10 gap changes by −43 meV when squeezed and by +38 meV when stretched, so dE/d ln V is 2.01 eV and dE/dP is −108.1 meV per GPa.", "The least direct gap changes by −38 meV when squeezed and by +32 meV when stretched, so its dE/d ln V is 1.75 eV and its dE/dP is −94.0 meV per GPa.", "The remaining notes are on the crystal's structure and ground state.", "Its volume ends 5% smaller than in the measured structure from which it began."]}, "run_times": {"this_property": ["Our DFT code, r²SCAN+rVV10 relaxation in a fixed cell, 11 runs (80 atoms, 60 k-points): from 95 s (9 steps) to 7.2 min (10 steps) on 16 vCPUs, summing to 31 min.", "Our DFT code, r²SCAN+rVV10 single point with band energies, 3 runs (80 atoms, bands at 66 k-points): from 28 s to 58 s (both of those: 18 k-points) on 16 vCPUs, summing to 2.1 min.", "Together these used 8.8 vCPU-hours."]}}